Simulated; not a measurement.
{"conductor": "Mo (bcc)", "boundary": "Σ77 (645)[11-2] symmetric tilt boundary", "disorientation_deg": 55.1, "series": ["The resistance of grain boundaries in Mo (bcc): symmetric tilt about [11-2]", "The resistance of the Σ77 (645)[11-2] symmetric tilt boundary in cubic conductors"], "method": "Landauer transmission at zero bias between two semi-infinite perfect crystals, from plane-wave PAW DFT in our DFT code, in r²SCAN, PBEsol and LAK (the meta-GGA of Lebeda, Aschebrock and Kümmel), all on one structure. The junction's potential comes from a slab of 269 atoms, with about 15 Å or more of each crystal, k-points that span 38 Å or more, a Gaussian smearing of 0.1 eV and no search for lower electronic states. Each crystal's potential comes from a bulk run of its own. The plane waves fade out smoothly around 450 eV in r²SCAN, 300 eV in PBEsol and 570 eV in LAK. The conductance per area, G, is averaged over the electrons' energies at 300 K, with the atoms at rest, and is summed over 358 inequivalent k-points in r²SCAN, which the program refined. With G₁ and G₂ the perfect crystals' ballistic conductances, the specific resistance is 1/G − (1/G₁ + 1/G₂)/2, a formula that takes the arriving electrons' directions to be randomised. 1 fΩ m² is 10⁻¹⁵ Ω m². In r²SCAN, PBEsol and LAK we left out the program's second self-consistent run, at 300 K and on refined k-points.", "structure_found_by": "The clean boundary is flat, ordered and at 0 K. 1,677 trials on interatomic potentials, ranked by the learned potential PET-MAD, proposed its forms. r²SCAN relaxed the best in a periodic bicrystal, whose boundaries are about 12 Å apart, and this is the lowest that ended soundly, or the simplest that ties with it. It was then set between two perfect crystals at r²SCAN's lattice, which were held at the offset of that bicrystal's grains, and r²SCAN relaxed the 18 Å between them again, in a slab with about 7 Å or more of each.", "tests": "On 15 ordered grain boundaries in 11 conductors, 25 Å of each crystal in the slab changed the resistance by at most 0.5%. Relaxing a region about 10 Å thicker around each of those boundaries changed its resistance by at most 2%. As a second code, SIESTA with TBtrans repeated 200 of our smaller ordered boundaries in PBEsol, on the same structures and by the same formula. Of those, 95 had a guest, and 183 were drawn at random. It gave no result on 2 more. Our DFT code's whole resistance differed from SIESTA's by a median 1.3%, and by at most 20%.", "lab_check": "This method missed its lab check. As a share of what measured polycrystals show for each boundary crossed, which is itself uncertain by up to twofold, the median resistance of clean coincidence boundaries was about 90% in Al, 20% in Cu and 20% in Ni. Against less certain measurements it was about 50% in Au and 80% in Mo. Aluminium's coherent twin resisted 9 times as much as in its one measurement, in each of two programs. Earlier studies by this method missed too, as real boundaries in bulk metals resisted more than the calculated ones.", "doubts": ["Some of these results are doubtful; see the notes after them."], "results": {"r²SCAN": {"specific_resistance_fOhm_m2": 0.791, "conductance_per_fOhm_m2": 0.6167, "perfect_crystal's_ballistic_conductance_per_fOhm_m2": 1.2, "percent_of_channels_reflected": 48.8, "program's_estimate_of_the_k_sum's_error_in_the_conductance_percent": 0.8}, "PBEsol": {"specific_resistance_fOhm_m2": 0.76, "conductance_per_fOhm_m2": 0.6403, "perfect_crystal's_ballistic_conductance_per_fOhm_m2": 1.25, "percent_of_channels_reflected": 48.7, "program's_estimate_of_the_k_sum's_error_in_the_conductance_percent": 0.8}, "LAK": {"specific_resistance_fOhm_m2": 0.83, "conductance_per_fOhm_m2": 0.5905, "perfect_crystal's_ballistic_conductance_per_fOhm_m2": 1.16, "percent_of_channels_reflected": 49.0, "program's_estimate_of_the_k_sum's_error_in_the_conductance_percent": 0.7}}, "range_across_methods_as_percent_of_their_mean": 8.8, "resistivity_that_one_such_boundary_across_a_line_every_10_nm_would_add_uOhm_cm": {"r²SCAN": 7.91, "PBEsol": 7.6, "LAK": 8.3}, "copper_calculated_likewise": {"boundary": "Σ5 (210)[001] symmetric tilt boundary", "specific_resistance_fOhm_m2": {"r²SCAN": 0.142, "PBEsol": 0.14, "LAK": 0.146}, "this_boundary's_over_that": {"r²SCAN": 5.6, "PBEsol": 5.4, "LAK": 5.7}}, "the_boundary": {"about": "In r²SCAN, for the clean boundary in the periodic bicrystal. A bond joins atoms within 3.8 Å. An atom is disturbed if its neighbours lie, as a root mean square, over a tenth of the shortest bond from their places in either grain.", "lattice_constants_A": [3.151, 3.151, 3.151], "energy_J_m2": 2.081, "excess_volume_A3_per_A2": 0.23, "repeat's_area_A2": 87.1, "the_boundary's_plane_is": "no mirror or glide plane", "disturbed_atoms_per_nm2": 31.0, "net_bonds_missing_per_nm2": 9.2, "shortest_distances_A": {"bicrystal": {"Mo–Mo": 2.4}, "bulk": {"Mo–Mo": 2.73}}}, "its_electrons": {"method": "r²SCAN", "percent_reflected_at_0.15_eV_below_the_Fermi_level_at_it_and_0.15_eV_above": [48, 49, 50], "least_and_most_Bader_charge_e": {"between_the_crystals": {"Mo": [-0.21, 0.1]}, "in_the_lower_crystal": {"Mo": 0.01}}}, "structure": {"repeat_in_the_plane_A": [[7.7178, 0.0, 0.0], [1.2863, 11.2872, 0.0]], "lower_crystal": {"fills_the_heights_below_A": 3.115, "vectors_A": [[7.7178, 0.0, 0.0], [1.2863, 11.2872, 0.0], [2.5726, 4.5442, 0.1795]], "atoms_A": [["Mo", 2.073, 3.21, 6.077]]}, "atoms_between_A": [["Mo", 8.504, 9.518, 3.212], ["Mo", 2.071, 2.777, 3.387], ["Mo", 4.638, 7.322, 3.57], ["Mo", 5.932, 0.569, 3.749], ["Mo", 0.788, 5.121, 3.927], ["Mo", 3.358, 9.657, 4.111], ["Mo", 4.646, 2.913, 4.274], ["Mo", 7.219, 7.457, 4.465], ["Mo", 0.795, 0.714, 4.637], ["Mo", 3.354, 5.268, 4.819], ["Mo", 5.925, 9.804, 4.996], ["Mo", 7.222, 3.067, 5.161], ["Mo", 2.069, 7.611, 5.368], ["Mo", 3.361, 0.862, 5.54], ["Mo", 5.927, 5.414, 5.717], ["Mo", 8.506, 9.94, 5.909], ["Mo", 2.081, 3.212, 6.071], ["Mo", 4.642, 7.75, 6.261], ["Mo", 5.942, 0.995, 6.412], ["Mo", 0.793, 5.572, 6.626], ["Mo", 3.355, 10.099, 6.812], ["Mo", 4.641, 3.37, 6.96], ["Mo", 7.207, 7.91, 7.169], ["Mo", 0.795, 1.145, 7.33], ["Mo", 3.355, 5.714, 7.522], ["Mo", 5.935, 10.226, 7.683], ["Mo", 7.231, 3.496, 7.794], ["Mo", 2.065, 8.061, 8.101], ["Mo", 3.354, 1.322, 8.235], ["Mo", 5.925, 5.877, 8.436], ["Mo", 8.525, 10.375, 8.623], ["Mo", 2.107, 3.653, 8.758], ["Mo", 4.617, 8.203, 8.941], ["Mo", 5.921, 1.445, 9.029], ["Mo", 0.778, 6.065, 9.334], ["Mo", 3.329, 10.568, 9.56], ["Mo", 4.606, 3.848, 9.701], ["Mo", 7.252, 8.332, 9.941], ["Mo", 0.85, 1.552, 10.062], ["Mo", 3.336, 6.153, 10.203], ["Mo", 5.936, 10.691, 10.252], ["Mo", 7.263, 3.911, 10.265], ["Mo", 1.96, 8.555, 10.983], ["Mo", 3.274, 1.878, 11.065], ["Mo", 5.862, 6.427, 11.233], ["Mo", 8.465, 10.866, 11.329], ["Mo", 1.992, 4.177, 11.414], ["Mo", 4.606, 8.694, 11.463], ["Mo", 5.92, 1.925, 11.486], ["Mo", 6.951, 4.467, 12.572], ["Mo", 5.681, 11.212, 12.682], ["Mo", 3.135, 6.664, 12.725], ["Mo", 0.586, 2.154, 12.743], ["Mo", 7.01, 8.938, 12.79], ["Mo", 4.317, 4.351, 12.988], ["Mo", 3.027, 11.106, 13.035], ["Mo", 8.257, 6.641, 13.33], ["Mo", 5.593, 2.101, 13.917], ["Mo", 4.333, 8.838, 13.971], ["Mo", 1.821, 4.289, 14.095], ["Mo", 8.268, 11.026, 14.154], ["Mo", 5.664, 6.513, 14.303], ["Mo", 3.004, 1.913, 14.53], ["Mo", 1.744, 8.682, 14.643], ["Mo", 6.943, 4.125, 15.014], ["Mo", 5.645, 10.837, 15.159], ["Mo", 3.089, 6.313, 15.28], ["Mo", 0.529, 1.744, 15.447], ["Mo", 6.956, 8.506, 15.577], ["Mo", 4.345, 4.003, 15.845], ["Mo", 3.051, 10.716, 15.983], ["Mo", 8.218, 6.197, 16.144], ["Mo", 5.649, 1.615, 16.416], ["Mo", 4.357, 8.361, 16.54], ["Mo", 1.792, 3.825, 16.73], ["Mo", 8.223, 10.558, 16.872], ["Mo", 5.649, 6.04, 17.061], ["Mo", 3.067, 1.48, 17.253], ["Mo", 1.781, 8.227, 17.407], ["Mo", 6.94, 3.686, 17.637], ["Mo", 5.642, 10.408, 17.801], ["Mo", 3.061, 5.885, 17.975], ["Mo", 0.502, 1.326, 18.161], ["Mo", 6.937, 8.073, 18.318], ["Mo", 4.36, 3.534, 18.517], ["Mo", 3.069, 10.27, 18.68], ["Mo", 8.219, 5.738, 18.874], ["Mo", 5.644, 1.179, 19.062], ["Mo", 4.352, 7.926, 19.231], ["Mo", 1.788, 3.382, 19.414], ["Mo", 8.217, 10.118, 19.585], ["Mo", 5.643, 5.588, 19.769], ["Mo", 3.073, 1.037, 19.951], ["Mo", 1.786, 7.785, 20.126], ["Mo", 6.931, 3.239, 20.312], ["Mo", 5.642, 9.977, 20.477], ["Mo", 3.072, 5.438, 20.658], ["Mo", 0.5, 0.891, 20.837], ["Mo", 6.925, 7.642, 21.018], ["Mo", 4.354, 3.098, 21.203], ["Mo", 3.071, 9.84, 21.379]], "upper_crystal": {"fills_the_heights_above_A": 21.473, "vectors_A": [[-7.7178, 0.0, 0.0], [-1.2863, -11.2872, 0.0], [-2.5726, -4.5442, 0.1795]], "atoms_A": [["Mo", 6.931, 8.077, 18.331]]}}, "notes_on_the_results": {"doubts": ["In the transmission's longer slab r²SCAN leaves a force of 0.14 eV/Å on a relaxed atom."]}, "run_times": ["r²SCAN relaxation between two leads, in our DFT code (179 atoms): 446 s on 32 vCPUs (AMD EPYC).", "r²SCAN transmission in our DFT code (269 atoms): 7,279 s on 32 vCPUs (AMD EPYC).", "PBEsol transmission in our DFT code (269 atoms): 6,062 s on 32 vCPUs (AMD EPYC).", "LAK transmission in our DFT code, in which at least one calculation stopped for want of memory (269 atoms): 553 s on 32 vCPUs (AMD EPYC).", "LAK transmission in our DFT code (269 atoms): 611 s on one H100."]}